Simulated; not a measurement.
{"formula": "Sc2Ni3Rh", "space_group": "R-3m", "property": "electric field gradients and quadrupole couplings", "method": {"name": "r²SCAN", "program": "our DFT code", "known_error": "In our tests on 74 crystals, 83 quadrupole couplings of various elements lay typically 10% from the measured ones, and within 25% four times in five, though small ones can be far off."}, "notes": ["The gradients are for atoms at rest. Vzz is the tensor's principal value of largest size. A coupling is the size of eQVzz/h, for the isotope's tabulated quadrupole moment Q (Stone, IAEA, INDC(NDS)-0833, 2021).", "The gradient at Ni is less sure than the known error says. In our repeats of gradients over 0.3 × 10²¹ V/m² that passed our other checks, our DFT code's and VASP's sizes differed by over a quarter at 17 of 48 sites of Ni and 12 of 44 of Ir, against 4% of all others."], "caution": "Some of these results are doubtful; see the notes after them.", "structure": {"cell": {"a": 4.832, "c": 12.543}, "sites": [["Sc", "6c", 0, 0, 0.3781], ["Ni", "9d", 0.5, 0, 0.5], ["Rh", "3a", 0, 0, 0]], "relaxed_in": "r²SCAN", "starting_structure": "a calculated one from the Alexandria database"}, "values": {"sites": {"Sc": {"Vzz_1e21_V_per_m2": 0.76, "asymmetry": 0.0, "Vzz_axis": "along c (towards a neighbouring Sc)", "isotope": "45Sc", "quadrupole_coupling_size_MHz": 4.02, "highest_NQR_line_MHz": 0.862}, "Ni": {"Vzz_1e21_V_per_m2": -3.39, "asymmetry": 0.28, "isotope": "61Ni", "quadrupole_coupling_size_MHz": 13.3, "highest_NQR_line_MHz": 6.72}, "Rh": {"Vzz_1e21_V_per_m2": -9.71, "asymmetry": 0.0}}}, "ground_state": {"method": "r²SCAN", "program": "our DFT code", "energy_above_hull_meV_per_atom": 52, "magnetic_order": "none"}, "notes_on_the_results": {"notes": ["At Ni and Rh, a coarser mesh of k-points may change the gradient by up to a quarter, or by 0.04 × 10²¹ V/m² where it is small."]}, "run_times": {"this_property": ["Our DFT code, r²SCAN single point with electric field gradients (6 atoms, 17×17×17 k-mesh): 13 s on 16 vCPUs (AMD EPYC).", "Our DFT code, r²SCAN single point with electric field gradients (6 atoms, 13×13×13 k-mesh): 24 s on 4 vCPUs (AMD EPYC).", "Together these used 5.1 vCPU-minutes."]}}